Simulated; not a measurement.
{"formula": "RbCu4Cl7", "space_group": "Pmn2_1", "property": "relaxed structure and formation energy", "method": {"name": "r²SCAN+U+rVV10 (U = 3 eV on Cu)", "program": "dft", "known_error": "On oxides, oxysalts and halides of mono- and divalent Cu in our tests, each left out of the fit of its elements' energies, it missed measured formation enthalpies by 0.02 eV per atom on average. Its competing phases and elements may have used any of our builds. Put on one zero, their energies agreed within 0.13 meV per atom in nine of ten, but about one magnetic run in fifty ended in another state."}, "notes": ["The hull is built from a list of measured and predicted phases of these elements, in the same method. Most of those were relaxed by a learned potential and then loosely by DFT, which in a few left the potential's cell as it was.", "The energies of the metals with a U, and of O₂, F₂ and Cl₂, each have a shift that is fitted to measured formation enthalpies.", "A label such as Cu1 counts that element's sites, in the structure's order.", "The formation energy is relative to bcc Rb, Cu's fitted energy and Cl₂'s fitted energy.", "Our list of phases has no other structure of this formula, so none was compared.", "r²SCAN+U+rVV10 can choose the wrong magnetic order, or give one to a crystal that really has none."], "caution": "Some of these results are doubtful; see the notes after them.", "structure": {"cell": {"a": 15.489, "b": 5.977, "c": 5.936}, "sites": [["Rb", "2a", 0, 0.195, 0], ["Cu", "4b", 0.1222, 0.6504, 0.39], ["Cu", "4b", 0.2519, 0.8195, 0.9263], ["Cl", "2a", 0, 0.8124, 0.5097], ["Cl", "4b", 0.116, 0.2957, 0.5082], ["Cl", "4b", 0.1175, 0.7147, 0.0092], ["Cl", "4b", 0.252, 0.8049, 0.5215]], "relaxed_in": "r²SCAN+U+rVV10 (U = 3 eV on Cu)", "before_relaxation": {"source": "a calculated one from the Alexandria database", "space_group": "Pmn2_1", "cell": {"a": 15.635, "b": 6.321, "c": 6.261}, "sites": [["Rb", "2a", 0, 0.2008, 0], ["Cu", "4b", 0.1196, 0.6686, 0.4343], ["Cu", "4b", 0.2497, 0.8198, 0.9542], ["Cl", "2a", 0, 0.822, 0.5664], ["Cl", "4b", 0.1196, 0.3176, 0.5135], ["Cl", "4b", 0.1201, 0.7188, 0.0713], ["Cl", "4b", 0.2402, 0.8294, 0.5807]]}}, "values": {"formation_energy_eV_per_atom": -0.986, "energy_above_hull_meV_per_atom": 19, "band_gap_eV": 0.0, "states_at_fermi_level_per_eV_per_atom": 0.14, "unenhanced_sommerfeld_coefficient_mJ_per_K2_per_mol_of_atoms": 0.32, "density_g_per_cm3": 3.55, "volume_Å3_per_atom": 22.9, "magnetic_order": "ferromagnetic", "kind_of_order_is_decided_in_this_method": false, "net_moment_μB_per_formula_unit": 2.0, "dimensions_of_bonding": 3, "is_polar": true, "nearest_neighbours_Å": {"Cu–Cl": 2.21, "Rb–Cl": 3.4}, "neighbours": {"Rb": "12 Cl at 3.40 to 3.84 Å [RbCl₁₂ anticuboctahedron]", "Cu1 and Cu2": "4 Cl at 2.21 to 2.40 Å [CuCl₄ tetrahedron, angles 101 to 137°]", "Cl1, Cl2 and Cl3": "2 Cu at 2.21 to 2.29 Å (101 to 115° apart) and 2 Rb at 3.40 to 3.79 Å", "Cl4": "3 Cu (1 at 2.32, 1 at 2.35 and 1 at 2.40 Å) and 1 Rb at 3.84 Å"}, "shortest_distances_of_other_pairs_Å": {"Cu–Cu": 3.43}, "lowest_mixture_of_other_formulas": [{"formula": "RbCuCl3", "space_group": "I4/mcm", "share_of_atoms": 0.417, "formation_energy_eV_per_atom": -1.385, "structure_is_from": "the Materials Project"}, {"formula": "CuCl", "space_group": "P6_3mc", "share_of_atoms": 0.333, "formation_energy_eV_per_atom": -0.717, "structure_is_from": "the Materials Project"}, {"formula": "CuCl2", "space_group": "C2/m", "share_of_atoms": 0.25, "formation_energy_eV_per_atom": -0.754, "structure_is_from": "the Materials Project"}], "energy_above_that_mixture_meV_per_atom": 19}, "notes_on_the_results": {"notes": ["DFT reaches this structure both by itself and after a learned potential has taken the relaxation's first steps. No distortion of lower symmetry was looked for, except any that an order of spins or orbitals brings, so the crystal may be unstable against one.", "The states at the Fermi level are averaged over about 0.1 eV. Its bands overlap so little that this average may be what gives it most of them, so they and the Sommerfeld coefficient are only rough.", "The crystal's relaxation moved far from the starting structure.", "Through its 4 Cl, Cu1 shares corners with 5 Cu (Cu–Cl–Cu 101 to 115°). Through its 4 Cl, Cu2 shares corners with 6 Cu (Cu–Cl–Cu 101 to 110°). That count leaves out Rb.", "The magnetic order is undecided, since the lowest states are too close to rank with confidence.", "Occupations of the d shells' natural orbitals, out of 1 for each spin, with U = 3 eV on Cu: Cu1, majority 1.00 × 2, 0.99 × 3 and minority 1.00, 0.99 × 2, 0.98, 0.73; Cu2, majority 1.00 × 4, 0.99 and minority 1.00 × 2, 0.99 × 2, 0.68.", "The electrons with a U may settle in several states, and this is the lowest that a search found in this cell.", "Any gap is under 0.05 eV, as the valence and conduction bands touch or nearly do.", "The crystal comes out as a metal with its U, which suits insulators: a U favours moments, and an order of charges or orbitals that would open a gap can be missed."]}, "run_times": {"relaxation_and_ground_state": ["The learned potential PET-MAD, first guess at the structure, which DFT may not use (24 atoms): 13 s on 4 vCPUs (AMD EPYC).", "r²SCAN+U+rVV10 single point, 44 runs: from 22 s (24 atoms, 18 k-points, spin-polarised) to 5.8 min (96 atoms, 3×3×3 k-mesh, spin-polarised, light settings) on 16 vCPUs, summing to 75 min.", "r²SCAN+U+rVV10 single point, 2 runs (24 atoms, 12 k-points, spin-polarised, light settings): 27 to 35 s each on 4 vCPUs (Intel Xeon).", "r²SCAN+U+rVV10 search for the lowest filling of the orbitals, 3 runs (24 atoms, 9 k-points, spin-polarised, light settings): 1.7 to 18 min each on 4 vCPUs (Intel Xeon), summing to 35 min.", "r²SCAN+U+rVV10 relaxation, 3 runs (24 atoms, spin-polarised): from 43 s (80 k-points, 2 steps) to 74 s (36 k-points, 6 steps) on 16 vCPUs (Intel Xeon), summing to 3.0 min.", "r²SCAN+U+rVV10 single point, 22 runs (spin-polarised, light settings): from 2.3 min (24 atoms, 60 k-points) to 24 min (48 atoms, 32 k-points) on 16 vCPUs (Intel Xeon), summing to 3.1 h.", "r²SCAN+U+rVV10 single point with band energies, 3 runs (24 atoms, 196 k-points, spin-polarised): from 2.0 min (bands at 4 k-points) to 4.7 min (bands at 103 k-points) on 16 vCPUs (Intel Xeon), summing to 9.4 min.", "Together these used 75 vCPU-hours."]}}